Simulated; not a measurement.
{"formula": "Ag3Co(CN)6", "space_group": "P-31m", "property": "surface energy and band edges", "of": {"face": "(1 0 -1 1)", "terminations": ["N (out of CN), with Ag at 0.50 Å, C (out of CN) at 1.06 Å, N at 1.57 Å, C at 2.07 Å, CN at 2.43 Å, AgCo (out of Ag2Co) at 2.77 Å and CN at 3.11 Å beneath it as cut", "Ag (out of Ag2Co), with N (out of CN) at 1.78 Å, C (out of CN) at 2.84 Å and N at 3.35 Å beneath it as cut"]}, "method": {"name": "r²SCAN on a slab", "program": "dft"}, "notes": ["The cut isn't flat, but goes round some atoms.", "The cut breaks 4.8 Ag–N (2.03 Å) bonds per nm², for the two new faces together.", "The slab's two sides differ, so its energy and stress are their means, and any pair of numbers is in the order of the terminations.", "The slab is bare and stoichiometric. A learned potential (PET-OMat) chose its cut.", "The remaining notes are on the crystal's structure and ground state.", "The gap in r²SCAN is typically 20 to 30% too narrow, by our tests."], "caution": "Some of these results are doubtful; see the notes after them.", "values": {"mean_surface_energy_J_per_m2": null, "ionisation_energy_eV": null, "electron_affinity_eV": null}, "structure": {"cell": {"a": 6.658, "c": 7.411}, "sites": [["Ag", "3f", 0.5, 0, 0], ["Co", "1b", 0, 0, 0.5], ["C", "6k", 0.2218, 0, 0.3462], ["N", "6k", 0.3455, 0, 0.2366]], "relaxed_in": "r²SCAN", "starting_structure": "a calculated one from the Materials Project", "slab": {"atoms": 80, "thickness_A": 22.8, "surface_cell": {"a": 6.66, "b": 9.96, "gamma": 70.5}}}, "ground_state": {"method": "r²SCAN", "program": "dft", "energy_above_hull_meV_per_atom": 370, "magnetic_order": "none"}, "notes_on_the_results": {"notes": ["As cut, the slab has an electric field inside, from a polar cut or from charge that passes between its sides, and it wasn't relaxed. Another termination of this face needn't have one. Such a field tilts a slab's levels, and makes its energy depend on its thickness. So its figures are unreliable, and none is given as a value.", "The remaining notes are on the crystal's structure and ground state.", "The crystal's relaxation moved far from the starting structure."], "on_the_method": {"known_error": "None applies, since it gives no value."}}, "run_times": {"this_property": ["The learned potential PET-OMat, first guess at the structure, which DFT may not use (16 atoms): 10 s on 4 vCPUs (Intel Xeon).", "The learned potential PET-OMat, screening and relaxations of candidate slabs, 4 runs (at most 128 atoms): from 3.5 min (1 face) to 13 min (12 faces) on 16 vCPUs, summing to 27 min.", "r²SCAN relaxation in a fixed cell, 6 runs (cell with vacuum): from 22 s (32 atoms, 9 k-points, 7 steps) to 90 s (64 atoms, 6 k-points, 10 steps) on 16 vCPUs, summing to 6.6 min.", "r²SCAN single point, 20 runs: from 10 s (32 atoms, 32 k-points) to 6.9 min (80 atoms, 54 k-points, cell with vacuum) on 16 vCPUs, summing to 36 min.", "r²SCAN single point, 4 runs: from 17 s (16 atoms, 60 k-points) to 22 s (16 atoms, 72 k-points) on 4 vCPUs (Intel Xeon), summing to 75 s.", "r²SCAN single point with band energies, 3 runs (cell with vacuum): from 82 s (48 atoms, 12 k-points, bands at 20 k-points) to 2.2 min (96 atoms, 8 k-points, bands at 17 k-points) on 16 vCPUs (AMD EPYC), summing to 5.4 min.", "r²SCAN single point with band energies, 2 runs (16 atoms, bands at 1 k-point): 8 s (3×3×3 k-mesh) and 10 s (48 k-points) on 4 vCPUs (Intel Xeon).", "HSE06 single point with band energies (16 atoms, 3×3×3 k-mesh, bands at 2 k-points): 14 s on 16 vCPUs (AMD EPYC).", "HSE06 single point, 3 runs (4 k-points, cell with vacuum): from 19 s (32 atoms) to 3.3 min (64 atoms) on 16 vCPUs, summing to 5.5 min.", "Together these used 22 vCPU-hours.", "These runs were for 6 cuts of its faces together."]}}